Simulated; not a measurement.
{"formula": "BiCuIrO5", "space_group": "P-1", "property": "orbital make-up of the electronic states", "method": {"name": "r²SCAN+U (U = 3 eV on Cu), with Löwdin's projections of the states", "program": "our DFT code", "known_error": "In our tests on eleven compounds of Cr to Ni, VASP's U, which acts on other orbitals than our DFT code's, gave the d states 1 to 9 points more of the valence edge, in one made the lowest empty state another band's, and moved the d states' centre up by up to 0.4 eV and the anion's p down by up to 0.6 in the five where those were compared, while another choice of orbitals often changes a share by 10 to 60% of itself."}, "notes": ["Our DFT code projects the states on free atoms' orbitals, made orthogonal by Löwdin's method, and our own script averages over energy, so counts and shares are approximate.", "A shell's centre is the mean energy of the middle 80% of its filled states, over all its element's atoms, and its marks are the means around their 10% and 90% points. Its count includes its share of the bonds, so a formally empty shell has one too.", "What a shell has below the lowest energy that is counted, as in the 2s bands of N, O and F, is left out, so its count can be short.", "Energies are from the Fermi level, and states are counted down to −12 eV, or −17 for Bi 6s. A shell may have gaps between its marks, so its centre is a mean and needn't be a level. Weight in a distant band can pull a mark far out, and the centre too.", "The U lowers the filled states of the shell that it acts on and raises the empty ones, so these figures depend on its size.", "Densities of states are of both spins, and are converged to about 5%, except beside narrow peaks and in dips. Those at the Fermi level are averaged over about 0.1 eV, so beside a steep edge they take in its tail.", "The rest of the states lies in shells that aren't named, such as most elements' outer s, or in no orbital, as between the atoms. Most metals' empty p shells aren't projected on, so their neighbours' counts and shares take in part of that weight.", "These states are calculated without spin–orbit coupling, which would split Bi 6p and Ir 5d.", "The remaining notes are on the crystal's structure and ground state.", "The magnetic orders were compared without spin–orbit coupling, which is strong on Ir, and can change which is lowest.", "r²SCAN+U can choose the wrong magnetic order, or give one to a crystal that really has none.", "With a U, an order of the d orbitals can distort a crystal far more than it really does."], "caution": "The crystal's structure or ground state is in some doubt; see the notes after the results.", "values": {"filled_shells": {"Bi 6s": {"electrons_per_atom": 1.7, "centre_eV": -9.6, "lower_mark_eV": -11.0, "upper_mark_eV": -2.9}, "Bi 6p": {"electrons_per_atom": 1.3, "centre_eV": -4.72, "lower_mark_eV": -7.5, "upper_mark_eV": -1.0}, "Cu 3d": {"electrons_per_atom": 9.2, "centre_eV": -4.2, "lower_mark_eV": -6.3, "upper_mark_eV": -2.4}, "Ir 5d": {"electrons_per_atom": 6.5, "centre_eV": -4.02, "lower_mark_eV": -7.6, "upper_mark_eV": -0.6}, "O 2p": {"electrons_per_atom": 4.9, "centre_eV": -4.28, "lower_mark_eV": -7.4, "upper_mark_eV": -1.5}}, "states_at_the_fermi_level_per_eV_per_atom": 0.27, "mean_states_per_eV_per_atom_in_ranges_from_the_fermi_level": {"−1.5 to 0 eV": 0.41, "−0.3 to 0 eV": 0.28, "0 to 0.3 eV": 0.28, "0 to 1.5 eV": 0.25}, "shares_at_the_fermi_level_percent": {"O 2p": 48, "Ir 5d": 39, "Bi 6s": 6, "Bi 6p": 3, "Cu 3d": 2, "the rest": 3}, "states_at_the_fermi_level_per_eV_per_atom_of_its_element": {"Bi 6s": 0.12, "Bi 6p": 0.054, "Cu 3d": 0.047, "Ir 5d": 0.83, "O 2p": 0.2}}, "structure": {"cell": {"a": 6.04, "b": 6.136, "c": 6.279, "alpha": 102.08, "beta": 117.78, "gamma": 100}, "sites": [["Bi", "2i", 0.1589, 0.4846, 0.8206], ["Cu", "2i", 0.3465, 0.9995, 0.6356], ["Ir", "1a", 0, 0, 0], ["Ir", "1h", 0.5, 0.5, 0.5], ["O", "2i", 0.0275, 0.9156, 0.2943], ["O", "2i", 0.177, 0.3356, 0.172], ["O", "2i", 0.2617, 0.6617, 0.5609], ["O", "2i", 0.3086, 0.9222, 0.0538], ["O", "2i", 0.4202, 0.3336, 0.7086]], "relaxed_in": "r²SCAN+U (U = 3 eV on Cu)", "starting_structure": "a calculated one from the Alexandria database"}, "ground_state": {"method": "r²SCAN+U", "program": "our DFT code", "energy_above_hull_meV_per_atom": 20, "magnetic_order": "antiferromagnetic"}, "notes_on_the_results": {"notes": ["Within 1.5 eV of the Fermi level the density of states, per eV and atom and averaged over about 0.1 eV, is highest (0.61) at −1.05 eV. It stays above half of that from −1.33 to −0.23 eV. Within 1.5 eV of the Fermi level it is lowest (0.051) at +1.00 eV.", "The remaining notes are on the crystal's structure and ground state.", "The crystal's relaxation began in space group C2/c with 16 atoms in the primitive cell, and didn't keep that symmetry.", "Against the structure on which the magnetic orders were first compared, the lowest one's relaxation strains the crystal by up to 11.4% and shifts atoms by up to 0.65 Å.", "The electrons with a U may settle in several states, and this is the lowest that a search found in this cell.", "The crystal comes out as a metal with its U, which suits insulators: a U favours moments, and an order of charges or orbitals that would open a gap can be missed."]}, "run_times": {"this_property": ["Our DFT code, r²SCAN+U single point with density of states (32 atoms, 144 k-points, 924-point k-mesh for the density of states, spin-polarised): 6.2 min on 16 vCPUs (AMD EPYC)."]}}